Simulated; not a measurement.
{"film": "amorphous In–Zn oxide (In:Zn = 2:1)", "defect": "one H in an oxygen vacancy", "method": "Plane-wave PAW DFT in VASP 6.6.1, with the potentials In_d, Ga_d_GW, Zn, O and H, at 450 eV, in a periodic amorphous cell of about 72 metal atoms, made self-consistent at the one k-point (¼, ¼, ¼). Each run begins with a rough one in PBEsol, which in a charged cell gives a BRMIX warning, as it starts from neutral atoms. Every run is a single point at a structure that r²SCAN relaxed in our DFT code, in a cell that a learned potential had quenched. A defect's structure is a minimum from a search about one site. It needn't be the lowest there, nor its charge the stable one. The cell has one defect for about 100 O, and a uniform background cancels any charge. Its O are matched to the perfect film's by the least movement, which also names any vacant site, and a distance from the defect is from the nearest of that site and its H. r²SCAN and LAK are meta-GGAs, and HSE06 is a screened hybrid. A shift is a core electron's binding energy, as XPS sees it, less its element's mean in the perfect cell. An initial-state shift has no hole, and is that of the depth of r²SCAN's 1s level, for the metals too. A shift with the hole comes from the cost in total energy of taking an electron from one atom's O 1s, In 3d, Ga 2p or Zn 2p shell and out of the cell, while the valence electrons relax, without spin, and the atoms and the other core electrons are held. That cost less the 1s level's depth is set against its mean over eight O, or two atoms of that metal, drawn at random from the perfect cell, and the difference is added to the initial-state shift. A defect's cell is aligned with the perfect one on the levels of the half of the atoms that lie furthest from the defect. The atoms described are any hydroxyl's O, the nearest metal to any H on metal and, where electrons are trapped, the nearby metal or pair of metals whose spheres gain most s electrons in r²SCAN. Beside an H, those must also match the metals that hold the electrons in our DFT code. If that leaves no O or no metal, the most changed one is added, which is that within 4 Å whose 1s level the defect moves most, up or down. In, Ga and Zn count as bonded to O within 2.65, 2.35 and 2.5 Å, and to H within 2.45, 2.2 and 2.25, and H to O within 1.3.", "film's_making": "The film is modelled by 8 cubic, periodic and stoichiometric cells of 168 atoms, with no surface and no hydrogen of their own. A learned potential cooled each from a melt, at 30 K/ps from 1,900 to 700 K, at no pressure. Most compositions were cooled more slowly, but those like this one then tend to crystallise. r²SCAN relaxed the cells to zero pressure, though a cube keeps a shear stress of about 1 GPa, and aged them: it put a vacancy (neutral, and +2) or a proton at each O, or a hydride beside each metal atom, relaxed, undid that and relaxed again, and kept any form that was over 0.04 eV lower with no O–O or metal–metal bond. A wider search can still find lower ones. A sputtered or ALD film isn't made so, and its structure may differ.", "known_errors": "An initial-state shift can have the wrong sign beside a defect: in our first 450 or so defects, r²SCAN's hole added 0.4 to 1.0 eV at a hydroxyl, and took 0.3 to 1.0 eV from a metal with trapped electrons, 0.2 ± 0.1 from a hydride's metal and 0.1 ± 0.2 from an O beside a vacancy. Beside a charged defect that was alone, with no free carriers, the shifts would be roughly 0.2 eV higher for each positive charge and lower for each negative one, which can be 100% of them, and that isn't added. The few drawn atoms leave the zero of the shifts with a hole unsure by about 0.04 eV, or 8% of a shift of 0.5 eV. In five defects' cells, a cutoff of 600 eV or four k-points moved r²SCAN's shifts by at most 0.01 eV, or 2% of their mean size. Between gases, such shifts were within about 5% of those of PySCF with all electrons, though each metal had only two or three gases. No larger cell was tried, and no second code has repeated a film.", "lab_check": "Against hydroxyls' measured O 1s shifts in eight crystalline hydroxides and oxyhydroxides, r²SCAN's were 14% (0.16 eV) off on average, mostly too small, which passes our bar of 25%. LAK's and HSE06's were 12% off. In amorphous InGaZnO₄, ZnGa₂O₄ and ZnAl₂O₄, seven separations of O 1s from a metal's line, less the same in that metal's own oxide, were 92% (0.23 eV) off in r²SCAN, which misses that bar, though the sources themselves scatter by 0.1 to 0.3 eV. The shifts of metal–metal bonds in GaSe and InSe had the right sign and were 33% too small, but are too few for a test. No shift at a vacancy or a hydride was checked.", "series": "XPS shifts: single H atoms in oxygen vacancies in amorphous In–Zn oxide (In:Zn = 2:1)", "cell": {"name": "cell 8, site 97", "atoms_with_no_defect": "In48 Zn24 O96", "side_Å": 13.08, "film's_density_g/cm³": 6.48}, "charge": "−1", "hydrogen_is": "H on metal", "metals_about_the_vacant_site_in_the_perfect_film": "In3", "atoms_within_4_Å_of_the_defect_or_described_below,_by_their_numbers_in_this_cell,_xyz_in_Å": "the vacant site: 0.03 -0.33 0.20; H 167: 0.00 0.00 0.00; In 32: 1.23 -0.76 -1.12; In 25: -0.51 1.11 1.47; O 92: 0.54 -2.83 -0.66; O 110: -0.49 -0.74 2.88; O 120: 0.25 2.85 0.38; In 29: 1.33 -1.86 2.39; O 159: -2.50 1.40 0.87; O 145: 3.01 -1.08 -0.14; O 102: -2.50 -0.37 -1.79; O 100: 1.88 0.96 -2.29; O 98: 1.37 1.28 2.62; Zn 49: 1.54 2.55 -1.22; O 163: 0.40 -1.31 -2.94; O 74: 2.74 1.87 0.42; O 164: -2.88 -2.07 0.77; In 36: 3.23 0.16 1.58; Zn 70: -1.31 -0.56 -3.34; Zn 66: -2.74 -2.42 -1.06; Zn 65: -3.50 -0.38 1.41; In 17: -3.32 1.56 -1.12; O 133: 0.43 -3.69 2.32", "about_this_form": ["A wider search in r²SCAN has since found a lower form at this site and charge.", "In r²SCAN this form's highest filled level lies over the conduction edge or within 0.3 eV of it, so in a larger cell the band may take its electrons.", "Its H is bonded as at charge +1, and metals nearby trap the two further electrons. Except in Ga-rich films with no In, such forms nearly always lie over their site's form at +1 in HSE06, even with the Fermi level at the conduction edge.", "The film doesn't go back once this defect is undone, so its changes include a lasting rearrangement."], "atoms": [{"line": "O 1s of atom 164", "is": "the most changed O within 4 Å", "neighbours_(and_how_many_O_each_metal_has)": "Zn at 1.87 Å (4 O), Zn at 1.90 Å (4 O), Zn at 1.92 Å (4 O)", "from_the_defect_Å": 3.44, "in_the_perfect_film": "Zn at 1.93 Å (4 O), Zn at 2.02 Å (4 O), Zn at 2.06 Å (4 O), In at 2.14 Å (5 O)", "moved_from_there_Å": 0.29, "initial-state_shift_in_r²SCAN_eV": -0.68, "of_which_the_change_from_the_perfect_film_eV": -1.12, "shift_with_the_hole_eV": {"r²SCAN": -0.55, "LAK": -0.57, "HSE06": -0.63}}, {"line": "In 3d of atom 32", "is": "the nearest metal to an H on metal", "neighbours": "O at 2.06, 2.07, 2.18 and 2.23 Å; H at 1.83 Å; nearest metal Zn at 3.22 Å", "from_the_defect_Å": 1.83, "in_the_perfect_film": "O at 2.05, 2.05, 2.06, 2.18 and 2.34 Å; nearest metal Zn at 3.27 Å", "moved_from_there_Å": 0.26, "initial-state_shift_in_r²SCAN_eV": 0.08, "of_which_the_change_from_the_perfect_film_eV": 0.32, "shift_with_the_hole_eV": {"r²SCAN": -0.11, "LAK": -0.17, "HSE06": -0.15}}, {"line": "In 3d of atom 29", "is": "a metal with a share of the trapped electrons", "neighbours": "O at 2.04, 2.19 and 2.51 Å; nearest metal In at 2.88 Å", "from_the_defect_Å": 2.97, "in_the_perfect_film": "O at 2.08, 2.11, 2.13, 2.14 and 2.23 Å; nearest metal Zn at 3.14 Å", "moved_from_there_Å": 2.17, "s_electrons_gained_in_r²SCAN": 0.28, "initial-state_shift_in_r²SCAN_eV": 0.3, "of_which_the_change_from_the_perfect_film_eV": 0.45, "shift_with_the_hole_eV": {"r²SCAN": -0.47, "LAK": -0.51, "HSE06": -0.55}}], "other_atoms_within_4_Å": {"columns": "the atom (and its neighbours), its distance from the defect in Å, its initial-state shift in r²SCAN, and the change in that from the perfect film, in eV", "rows": ["In 25 (5 O and 1 H, was 6 O) 1.91 0.35 0.43", "O 92 (In3, was In4) 2.69 -0.36 -0.31", "O 110 (In4) 2.76 0.03 0.25", "O 120 (In2Zn2) 2.88 -0.14 -0.30", "O 159 (In3Zn) 2.99 0.23 0.04", "O 145 (In3) 3.09 -0.12 -0.23", "O 102 (In2Zn2) 3.10 0.26 -0.03", "O 100 (In2Zn2) 3.12 -0.27 -0.39", "O 98 (In4) 3.21 -0.07 -0.27", "Zn 49 (5 O, was 4 O) 3.22 0.34 -0.30", "O 163 (In2Zn2) 3.24 -0.11 0.02", "O 74 (In3Zn) 3.34 -0.25 -0.21", "In 36 (5 O) 3.52 0.32 0.12", "Zn 70 (4 O) 3.64 -0.01 0.02", "Zn 66 (4 O) 3.69 0.14 -0.14", "Zn 65 (4 O) 3.73 -0.04 -0.35", "In 17 (5 O) 3.84 0.35 0.07", "O 133 (In3) 3.99 -0.23 -0.05"]}, "initial-state_shifts_in_r²SCAN_of_the_cell's_95_O": {"mean_change_from_the_perfect_film_of_the_12_within_4_Å_eV": -0.22, "greatest_eV": {"here": 0.65, "at_the_same_sites_in_the_perfect_film": 0.82}, "number_over_+0.8_eV": {"here": 0, "at_the_same_sites_in_the_perfect_film": 1}}, "rough_addition_to_the_shifts_beside_the_defect_if_it_were_alone,_with_no_background_or_free_carriers,_as_a_point_charge_in_the_film's_calculated_static_permittivity_eV": -0.18, "mean_seconds_for_one_hole_on_16_vCPUs,_with_the_last_two_starting_from_r²SCAN's_orbitals": {"the start in PBEsol": 201, "r²SCAN": 460, "LAK": 424, "HSE06": 1874}, "run_times": ["r²SCAN ground state, with core levels and field gradients, in VASP, 2 runs (168 atoms): 753 to 818 s each on 16 vCPUs (AMD EPYC).", "single points with a core hole in r²SCAN, then LAK, then HSE06, in VASP, 3 runs (168 atoms): 2,482 to 3,418 s each on 16 vCPUs (AMD EPYC, Intel Xeon).", "LAK ground state, with core levels and field gradients, in VASP (168 atoms): 1,702 s on 16 vCPUs (AMD EPYC).", "HSE06 ground state, with core levels and field gradients, in VASP (168 atoms): 2,344 s on 16 vCPUs (AMD EPYC)."]}